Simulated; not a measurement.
{"formula": "Ba2Pd2Ga", "space_group": "C2/c", "property": "Bader charges", "method": {"name": "r²SCAN, with Bader's analysis of the density", "program": "our DFT code", "known_error": "In our tests on over 100 crystals, our DFT code's and VASP's mean charges of an element differed by 0.01 e in the median, and by about 0.3 e at most, in perchlorates, where our DFT code's match a calculation with all the electrons."}, "notes": ["A Bader charge is not an oxidation state: in a salt it's usually smaller, and in an alloy it also counts how the atoms share the space.", "Our own script averages the atoms' charges, and gives any maximum of the density on a bond between two like atoms of a non-metal or metalloid to those atoms.", "Electrons between the atoms, as in an electride, count as an atom's unless the density has a maximum there."], "structure": {"cell": {"a": 10.561, "b": 6.292, "c": 8.205, "beta": 103.29}, "sites": [["Ba", "8f", 0.1498, 0.1324, 0.1468], ["Pd", "8f", 0.1208, 0.3753, 0.5052], ["Ga", "4e", 0, 0.613, 0.25]], "relaxed_in": "r²SCAN", "starting_structure": "a calculated one from the Alexandria database"}, "values": {"mean_charges_e": {"Ba": 1.14, "Pd": -0.99, "Ga": -0.29}, "mean_basin_volumes_Å3": {"Ba": 27.7, "Pd": 26.5, "Ga": 24.2}}, "ground_state": {"method": "r²SCAN", "program": "our DFT code", "energy_above_hull_meV_per_atom": 23, "magnetic_order": "none"}, "run_times": {"this_property": ["Our DFT code, r²SCAN single point with Bader charges (10 atoms, 320 k-points): 26 s on 16 vCPUs (Intel Xeon)."]}}